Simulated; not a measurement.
{"formula": "C8H6ClNO3", "space_group": "P4_3", "property": "spin–orbit splittings at the band edges", "method": {"name": "r²SCAN with spin–orbit coupling", "program": "dft", "known_error": "In our tests on 11 semiconductors with no atom heavier than tellurium, r²SCAN's split-off energies were typically 5% under the measured ones (in Carrier and Wei, arXiv:cond-mat/0403409), while its gaps are usually too narrow, and its spin splittings have had only one test against measurement (Sakano et al., arXiv:1205.3005)."}, "notes": ["The bands, and so the gap, were made self-consistent with spin–orbit coupling, with no atom moved.", "The remaining notes are on the crystal's structure and ground state.", "In a crystal of molecules, the gap in r²SCAN+rVV10 was typically 35 to 45% narrower than by G₀W₀ in our tests."], "values": {"r²SCAN_gap_without_the_coupling_eV": 4.05, "r²SCAN_gap_with_the_coupling_eV": 4.05, "valence_top_at": "Γ", "conduction_bottom_at": "M", "valence_spin_splitting_meV": 0, "valence_spin_splitting_coefficient_α_eV_Å": "under 0.05", "conduction_spin_splitting_meV": 0, "conduction_spin_splitting_coefficient_α_eV_Å": "under 0.05"}, "structure": {"cell": {"a": 8.005, "c": 12.674}, "sites": [["C", "4a", 0.0039, 0.2352, 0], ["C", "4a", 0.0301, 0.4134, 0.0146], ["C", "4a", 0.0444, 0.462, 0.1322], ["C", "4a", 0.0824, 0.2672, 0.5836], ["C", "4a", 0.0951, 0.4134, 0.6567], ["C", "4a", 0.0975, 0.3083, 0.4824], ["C", "4a", 0.124, 0.4927, 0.464], ["C", "4a", 0.2717, 0.5433, 0.5347], ["H", "4a", 0.0325, 0.352, 0.1825], ["H", "4a", 0.0562, 0.1432, 0.6128], ["H", "4a", 0.0992, 0.3825, 0.74], ["H", "4a", 0.0898, 0.2241, 0.4157], ["H", "4a", 0.166, 0.5176, 0.1473], ["H", "4a", 0.247, 0.5031, 0.3319], ["O", "4a", 0.1418, 0.5459, 0.3614], ["O", "4a", 0.2533, 0.5026, 0.6355], ["O", "4a", 0.3945, 0.6152, 0.5023], ["N", "4a", 0.0272, 0.9044, 0.4891], ["Cl", "4a", 0.2175, 0.4677, 0.9427]], "relaxed_in": "r²SCAN+rVV10", "starting_structure": "a measured one from the Crystallography Open Database"}, "ground_state": {"method": "r²SCAN+rVV10", "program": "dft", "energy_above_hull_meV_per_atom": 373, "magnetic_order": "none"}, "notes_on_the_results": {"notes": ["Without the coupling, neither edge is a threefold level that lies clear of the other bands, so no split-off energy is given.", "Spins at the valence edge: the band's two branches lie within 1 meV of each other. Near Γ they have no splitting that is linear in k, or one with a coefficient under 0.05 eV Å.", "Spins at the conduction edge: the band's two branches lie within 1 meV of each other. Near M they have no splitting that is linear in k, or one with a coefficient under 0.05 eV Å.", "The remaining notes are on the crystal's structure and ground state.", "Its volume ends 6% smaller than in the measured structure from which it began. The calculation leaves out thermal and zero-point expansion."]}, "run_times": {"this_property": ["r²SCAN single point, 2 runs (76 atoms): 13 s (18 k-points) and 39 s (75 k-points) on 16 vCPUs (Intel Xeon).", "r²SCAN single point with band energies, 2 runs (76 atoms, 18 k-points): 20 s (bands at 17 k-points) and 39 s (bands at 30 k-points) on 16 vCPUs (Intel Xeon).", "r²SCAN+SOC single point with band energies (76 atoms, 18 k-points, with a search for the band edges over many further k-points): 4.3 min on 16 vCPUs (Intel Xeon).", "Together these used 98 vCPU-minutes."]}}